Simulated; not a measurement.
{"material": "amorphous Ge₀.₆Si₀.₄O₂ on Si", "family": "amorphous insulators on silicon, germanium and other cubic channels", "design": {"channel": "Si", "host": "Ge", "guest": "Si", "share": 0.4, "nitrogen": 0}, "what": "one cell of amorphous Ge₀.₆Si₀.₄O₂", "formula": "Ge23O76Si15", "method": "Quenched from the melt with the learned potential PET-MAD, which also gave the vibrations, and relaxed with its cell in r²SCAN (our DFT code). The gap with vibrations is from one snapshot, so its difference from the gap at rest is noisy. A gap is at Γ. It passes over one filled level for every 20 anions, and up to as many empty ones that are spread over fewer than ten atoms. The optical permittivity is from r²SCAN in VASP.", "check_against_measurements": {"summary": "This method failed its check, against internal photoemission from one group on 12 channels and photoemission from seven groups on silicon. Between channels, a change in the insulator's conduction edge over the channel's valence edge was 0.68 eV off (root mean square), where 0.5 was allowed and predicting no change gives 0.70. A change of insulator was 0.69 eV off for electrons, against 0.64, and 0.87 for holes, against 0.92. Without silica, both were about twice as far off as predicting no change. Against internal photoemission, the conduction edges of insulators other than silica lay 0.5 eV too low on silicon, on average, and 0.5 eV too high on germanium. Barriers for holes were 0.7 eV too high on average, and Al₂O₃'s and HfO₂'s on silicon 0.9 to 2.3 eV too high. Nine of the alloy channels weren't compared, SiGe among them. The channel's gap, which the barrier for electrons subtracts, is unchecked, as are the density, the permittivity and the bonds.", "properties": {}}, "caveats": ["By our own rule, a cell is partly crystallised if its cations' strongest Bragg peak is over half a perfect crystal's. Glassy ones have 0.15 to 0.4 of it, and some lie between.", "The hybrid's gaps of these glasses can miss those of real films by about 2 eV either way. Silica's is 9.9 eV against a measured 8.9 (Afanas'ev and Stesmans, 2000)."], "quench_ps": 13.8, "partly_crystallised": false, "density_g_cm3": 3.034, "optical_permittivity_zz": 2.284, "gap_ev": {"r2scan": 4.401, "hse06": 5.62, "dielectric_dependent_pbe0": 8.436, "dielectric_dependent_pbe0_with_vibrations": 8.103}, "cations": {"Ge": {"anions_around": 4.13, "median_bond_angstrom": 1.751}, "Si": {"anions_around": 4.067, "median_bond_angstrom": 1.625}}, "largest_force_left_ev_angstrom": 0.044, "structure_from_learned_potential": {"lattice_angstrom": [[12.197, 0.0, 0.0], [0.0, 12.197, 0.0], [0.0, 0.0, 12.197]], "sites_fractional": [["O", 0.5112, 0.7368, 0.3276], ["Ge", 0.2166, 0.9395, 0.5514], ["O", 0.8219, 0.1223, 0.1042], ["O", 0.6105, 0.2616, 0.82], ["Ge", 0.8659, 0.4759, 0.0461], ["O", 0.5497, 0.1469, 0.4122], ["O", 0.656, 0.2777, 0.1364], ["O", 0.1013, 0.0207, 0.5418], ["Si", 0.2999, 0.889, 0.7957], ["O", 0.0977, 0.4307, 0.0498], ["O", 0.2309, 0.0656, 0.0749], ["Ge", 0.6324, 0.7633, 0.082], ["O", 0.1212, 0.2299, 0.1882], ["Si", 0.2965, 0.0753, 0.3566], ["O", 0.7224, 0.481, 0.0507], ["O", 0.405, 0.0553, 0.2821], ["Ge", 0.0422, 0.8651, 0.1182], ["Si", 0.2606, 0.9444, 0.0297], ["O", 0.4505, 0.5415, 0.3849], ["Si", 0.9043, 0.6018, 0.524], ["O", 0.7484, 0.1244, 0.5231], ["O", 0.9433, 0.1138, 0.4332], ["O", 0.2699, 0.9495, 0.6825], ["O", 0.9265, 0.4997, 0.9164], ["O", 0.3779, 0.2987, 0.2032], ["Si", 0.8932, 0.361, 0.6059], ["O", 0.2867, 0.2081, 0.3774], ["O", 0.4106, 0.1771, 0.5984], ["Si", 0.7763, 0.0418, 0.6248], ["O", 0.3977, 0.1517, 0.8136], ["O", 0.9224, 0.5776, 0.1305], ["Si", 0.612, 0.8229, 0.3278], ["O", 0.9095, 0.0382, 0.6332], ["O", 0.8046, 0.3185, 0.6953], ["O", 0.1845, 0.035, 0.2988], ["O", 0.1883, 0.6597, 0.3202], ["O", 0.6379, 0.5115, 0.4521], ["Ge", 0.2749, 0.6459, 0.8662], ["Si", 0.9733, 0.0148, 0.5176], ["O", 0.6468, 0.8417, 0.1991], ["O", 0.6754, 0.6182, 0.2727], ["Ge", 0.3759, 0.338, 0.0654], ["Ge", 0.8038, 0.8295, 0.5115], ["O", 0.3725, 0.6072, 0.2128], ["Ge", 0.8905, 0.2184, 0.0223], ["Ge", 0.3536, 0.4737, 0.6822], ["O", 0.5391, 0.4663, 0.2039], ["O", 0.4337, 0.3456, 0.418], ["O", 0.1052, 0.3711, 0.8348], ["O", 0.6142, 0.0742, 0.2171], ["O", 0.5931, 0.8364, 0.9672], ["Ge", 0.4978, 0.2376, 0.5049], ["O", 0.8597, 0.3093, 0.4877], ["O", 0.3124, 0.0023, 0.4661], ["Si", 0.4015, 0.6024, 0.0807], ["Ge", 0.5121, 0.1875, 0.8935], ["O", 0.032, 0.6296, 0.5053], ["O", 0.7614, 0.7135, 0.051], ["O", 0.7325, 0.918, 0.6009], ["Ge", 0.1387, 0.3408, 0.699], ["Ge", 0.0696, 0.4818, 0.9171], ["O", 0.4309, 0.9016, 0.8193], ["Ge", 0.7207, 0.1667, 0.1967], ["Ge", 0.1318, 0.0866, 0.1768], ["O", 0.0308, 0.1992, 0.9919], ["O", 0.5286, 0.6571, 0.1009], ["O", 0.2158, 0.4495, 0.6435], ["O", 0.9752, 0.7937, 0.0099], ["O", 0.2569, 0.4289, 0.3266], ["O", 0.2584, 0.2856, 0.0028], ["O", 0.3913, 0.9228, 0.0468], ["O", 0.7186, 0.7949, 0.403], ["Si", 0.5183, 0.4581, 0.4843], ["Ge", 0.1572, 0.6798, 0.4617], ["O", 0.3372, 0.6785, 0.9931], ["O", 0.8932, 0.4941, 0.6019], ["O", 0.4533, 0.5113, 0.5886], ["O", 0.9592, 0.7902, 0.214], ["O", 0.0176, 0.3173, 0.63], ["Ge", 0.6678, 0.4156, 0.1679], ["O", 0.1404, 0.6006, 0.8856], ["Ge", 0.1253, 0.2893, 0.0555], ["Ge", 0.7438, 0.2263, 0.7848], ["O", 0.2337, 0.9404, 0.8993], ["Ge", 0.8942, 0.7157, 0.1051], ["O", 0.9245, 0.8988, 0.4704], ["Ge", 0.3001, 0.566, 0.351], ["O", 0.3853, 0.4788, 0.0366], ["O", 0.5782, 0.3454, 0.5472], ["O", 0.7537, 0.424, 0.2838], ["O", 0.2717, 0.5973, 0.4942], ["Si", 0.5327, 0.0527, 0.3196], ["O", 0.1751, 0.8091, 0.517], ["O", 0.3623, 0.5589, 0.7959], ["Si", 0.7315, 0.532, 0.3588], ["O", 0.0183, 0.005, 0.1453], ["O", 0.484, 0.2759, 0.0007], ["O", 0.842, 0.7079, 0.577], ["O", 0.8916, 0.3428, 0.0955], ["Si", 0.354, 0.2241, 0.7112], ["O", 0.5585, 0.0616, 0.9449], ["O", 0.7803, 0.1976, 0.3208], ["Ge", 0.5267, 0.6033, 0.2679], ["O", 0.8296, 0.2273, 0.8964], ["O", 0.2211, 0.2228, 0.6986], ["Ge", 0.4924, 0.9344, 0.9444], ["O", 0.8452, 0.5747, 0.4082], ["O", 0.2647, 0.7613, 0.7849], ["O", 0.7264, 0.0922, 0.7357], ["Si", 0.8326, 0.1882, 0.4399], ["O", 0.5639, 0.9373, 0.3742], ["O", 0.1851, 0.8556, 0.0972], ["Si", 0.3333, 0.3215, 0.3252], ["O", 0.3965, 0.3473, 0.7349]]}, "structure_after_r2scan": {"lattice_angstrom": [[12.11, -0.359, 0.055], [-0.359, 12.33, -0.011], [0.055, -0.011, 12.133]], "sites_fractional": [["O", 0.513, 0.7312, 0.3238], ["Ge", 0.2184, 0.9398, 0.5542], ["O", 0.8094, 0.1218, 0.095], ["O", 0.6048, 0.2573, 0.8096], ["Ge", 0.8631, 0.4683, 0.0397], ["O", 0.5486, 0.1413, 0.4202], ["O", 0.6446, 0.2713, 0.151], ["O", 0.1068, 0.02, 0.5477], ["Si", 0.3015, 0.8898, 0.799], ["O", 0.1008, 0.4266, 0.0512], ["O", 0.231, 0.0657, 0.0758], ["Ge", 0.632, 0.7717, 0.0826], ["O", 0.1184, 0.2261, 0.1866], ["Si", 0.295, 0.0751, 0.3568], ["O", 0.7189, 0.4675, 0.0419], ["O", 0.4036, 0.0552, 0.2818], ["Ge", 0.0343, 0.866, 0.1184], ["Si", 0.2581, 0.9449, 0.0342], ["O", 0.4566, 0.5364, 0.3852], ["Si", 0.9068, 0.6037, 0.5209], ["O", 0.7552, 0.1134, 0.519], ["O", 0.9552, 0.1174, 0.4363], ["O", 0.2717, 0.9479, 0.6856], ["O", 0.93, 0.4868, 0.911], ["O", 0.3713, 0.3042, 0.2015], ["Si", 0.8914, 0.3628, 0.6001], ["O", 0.2874, 0.2056, 0.3772], ["O", 0.4056, 0.1834, 0.6025], ["Si", 0.7792, 0.0382, 0.6264], ["O", 0.3858, 0.1555, 0.8182], ["O", 0.9165, 0.5778, 0.1187], ["Si", 0.6111, 0.8249, 0.3301], ["O", 0.9134, 0.0425, 0.6361], ["O", 0.7995, 0.3174, 0.6882], ["O", 0.1803, 0.0331, 0.2999], ["O", 0.1905, 0.6459, 0.3226], ["O", 0.6461, 0.5121, 0.4508], ["Ge", 0.2794, 0.647, 0.8661], ["Si", 0.9785, 0.0188, 0.5207], ["O", 0.6543, 0.8454, 0.2025], ["O", 0.6804, 0.6192, 0.2696], ["Ge", 0.3752, 0.3437, 0.0632], ["Ge", 0.805, 0.8284, 0.5151], ["O", 0.3735, 0.5984, 0.2148], ["Ge", 0.8851, 0.2194, 0.0172], ["Ge", 0.3592, 0.4746, 0.6854], ["O", 0.5385, 0.466, 0.1969], ["O", 0.4416, 0.3418, 0.4151], ["O", 0.1129, 0.3694, 0.8354], ["O", 0.6141, 0.0676, 0.2232], ["O", 0.5939, 0.8523, 0.9746], ["Ge", 0.4983, 0.2373, 0.5059], ["O", 0.8635, 0.3059, 0.4824], ["O", 0.3143, 0.0068, 0.4675], ["Si", 0.3997, 0.6039, 0.0815], ["Ge", 0.5043, 0.1935, 0.8949], ["O", 0.0382, 0.6296, 0.5133], ["O", 0.7527, 0.7134, 0.0448], ["O", 0.7366, 0.9117, 0.6087], ["Ge", 0.1387, 0.3412, 0.6972], ["Ge", 0.0735, 0.4756, 0.9178], ["O", 0.4332, 0.9092, 0.8239], ["Ge", 0.7192, 0.1651, 0.1977], ["Ge", 0.1305, 0.0854, 0.1779], ["O", 0.0246, 0.2, 0.9872], ["O", 0.5286, 0.6605, 0.1008], ["O", 0.2221, 0.4485, 0.64], ["O", 0.9704, 0.7961, 0.0053], ["O", 0.2589, 0.4234, 0.3418], ["O", 0.2578, 0.2841, 0.0002], ["O", 0.3881, 0.9245, 0.0533], ["O", 0.715, 0.8, 0.4074], ["Si", 0.5245, 0.4561, 0.4842], ["Ge", 0.1653, 0.6793, 0.4627], ["O", 0.3384, 0.6801, 0.9957], ["O", 0.8869, 0.4938, 0.594], ["O", 0.4606, 0.5078, 0.5891], ["O", 0.9479, 0.7859, 0.2112], ["O", 0.0148, 0.3261, 0.6296], ["Ge", 0.6638, 0.4108, 0.1656], ["O", 0.143, 0.598, 0.8866], ["Ge", 0.1241, 0.287, 0.054], ["Ge", 0.7392, 0.2251, 0.7802], ["O", 0.2335, 0.9364, 0.9031], ["Ge", 0.8862, 0.7125, 0.0976], ["O", 0.9256, 0.9036, 0.4718], ["Ge", 0.3046, 0.5624, 0.3568], ["O", 0.381, 0.4827, 0.0321], ["O", 0.5818, 0.3465, 0.5479], ["O", 0.754, 0.4281, 0.2782], ["O", 0.2829, 0.6083, 0.498], ["Si", 0.5293, 0.0483, 0.3254], ["O", 0.1769, 0.8127, 0.5073], ["O", 0.3677, 0.5663, 0.7942], ["Si", 0.7371, 0.5354, 0.353], ["O", 0.0126, 0.0034, 0.1451], ["O", 0.4858, 0.29, 0.9968], ["O", 0.8444, 0.7068, 0.5728], ["O", 0.8877, 0.3402, 0.0955], ["Si", 0.3475, 0.2278, 0.715], ["O", 0.5511, 0.0747, 0.9528], ["O", 0.7949, 0.1896, 0.3154], ["Ge", 0.5307, 0.5996, 0.2654], ["O", 0.8235, 0.2397, 0.893], ["O", 0.2142, 0.224, 0.696], ["Ge", 0.4916, 0.9424, 0.9516], ["O", 0.854, 0.5809, 0.4], ["O", 0.2683, 0.7613, 0.7864], ["O", 0.7257, 0.09, 0.7348], ["Si", 0.8419, 0.183, 0.4373], ["O", 0.555, 0.9324, 0.3765], ["O", 0.1783, 0.8577, 0.1041], ["Si", 0.3342, 0.3213, 0.3274], ["O", 0.3923, 0.3509, 0.7438]]}, "run_times": ["r²SCAN and HSE06 on the channel's crystal in our DFT code (8 atoms): 26 s on 16 vCPUs (Intel Xeon).", "melt, quench and vibrations of the glass with PET-MAD, 6 runs (114 atoms): 2,387 to 2,602 s each on 4 vCPUs (AMD EPYC).", "r²SCAN relaxation of the glass in our DFT code, 6 runs (114 atoms): 89 to 183 s each on 16 vCPUs (AMD EPYC).", "levels of the glass in our DFT code, once with HSE06 and twice with dielectric-dependent PBE0, 6 runs (114 atoms): 333 to 648 s each on 16 vCPUs (AMD EPYC, Intel Xeon).", "melt and quench of the insulator on the channel with PET-MAD, 10 runs (230 atoms): 925 to 3,990 s each on 16 vCPUs (AMD EPYC).", "r²SCAN relaxation of the stack in our DFT code, 10 runs (230 atoms): 112 to 563 s each on 16 vCPUs (AMD EPYC, Intel Xeon)."]}